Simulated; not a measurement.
{"formula": "KNaTa2O6", "space_group": "P4/mmm", "property": "relaxed structure and formation energy", "method": {"name": "r²SCAN", "program": "dft", "known_error": "On oxides and halides in our tests, it missed measured formation enthalpies by 0.07 eV per atom and volumes by 1% on average. Its competing phases and elements may have used any of our builds. Put on one zero, their energies agreed within 0.13 meV per atom in nine of ten, but about one magnetic run in fifty ended in another state."}, "notes": ["A learned potential took the relaxation's first steps, and DFT finished it. No distortion of lower symmetry was looked for, except any that an order of spins or orbitals brings, so the crystal may be unstable against one.", "The values with spin–orbit coupling rest on a further run, with no atom moved. All the others leave it out.", "The hull is built from a list of measured and predicted phases of these elements, in the same method. Most of those were relaxed by a learned potential and then loosely by DFT, which in a few left the potential's cell as it was.", "In our tests the cohesive energies of 22 transition metals missed by 0.4 eV per atom on average, and a compound carries its elements' errors in proportion.", "A label such as O1 counts that element's sites, in the structure's order.", "The formation energy is relative to bcc K, bcc Na, bcc Ta and O₂ molecules.", "Our list of phases has no other structure of this formula, so none was compared.", "The gap in r²SCAN is typically 20 to 30% too narrow, by our tests.", "With spin–orbit coupling a gap in r²SCAN is usually too narrow, so it needn't be nearer the real one than the gap without."], "structure": {"cell": {"a": 5.612, "c": 3.967}, "sites": [["K", "1a", 0, 0, 0], ["Na", "1c", 0.5, 0.5, 0], ["Ta", "2e", 0, 0.5, 0.5], ["O", "2f", 0, 0.5, 0], ["O", "4k", 0.2521, 0.2521, 0.5]], "relaxed_in": "r²SCAN", "before_relaxation": {"source": "a calculated one, made by putting other elements into a structure from the Materials Project or the Crystallography Open Database and relaxing it with the learned potential PET-OMat", "space_group": "P4/mmm", "cell": {"a": 5.658, "c": 4.007}, "sites": [["K", "1a", 0, 0, 0], ["Na", "1c", 0.5, 0.5, 0], ["Ta", "2e", 0, 0.5, 0.5], ["O", "2f", 0, 0.5, 0], ["O", "4k", 0.2521, 0.2521, 0.5]]}}, "values": {"formation_energy_eV_per_atom": -2.9, "energy_above_hull_meV_per_atom": 13, "cohesive_energy_eV_per_atom": 6.39, "band_gap_eV": 2.71, "gap_is_direct": false, "least_direct_gap_eV": 2.74, "density_g_per_cm3": 6.91, "volume_Å3_per_atom": 12.49, "magnetic_order": "none", "formation_energy_with_spin_orbit_eV_per_atom": -2.897, "band_gap_with_spin_orbit_eV": 2.56, "least_direct_gap_with_spin_orbit_eV": 2.59, "dimensions_of_bonding": 3, "is_polar": false, "nearest_neighbours_Å": {"Ta–O": 1.98, "Na–O": 2.79, "K–O": 2.81}, "neighbours": {"K": "12 O (4 at 2.81 and 8 at 2.82 Å) [KO₁₂ cuboctahedron]", "Na": "12 O (8 at 2.79 and 4 at 2.81 Å) [NaO₁₂ cuboctahedron]", "Ta": "6 O at 1.98 Å [TaO₆ octahedron]", "O1": "2 Ta at 1.98 Å (180° apart), 2 K at 2.81 Å and 2 Na at 2.81 Å", "O2": "2 Ta at 1.98 Å (179° apart), 2 Na at 2.79 Å and 2 K at 2.82 Å"}, "shortest_distances_of_other_pairs_Å": {"K–Ta": 3.44, "Na–Ta": 3.44, "K–K": 3.97, "Na–Na": 3.97, "Ta–Ta": 3.97, "K–Na": 3.97}, "lowest_mixture_of_other_formulas": [{"formula": "KTaO3", "space_group": "Pm-3m", "share_of_atoms": 0.5, "formation_energy_eV_per_atom": -2.928, "structure_is_from": "the Materials Project"}, {"formula": "NaTaO3", "space_group": "Pnma", "share_of_atoms": 0.5, "formation_energy_eV_per_atom": -2.898, "structure_is_from": "the Materials Project"}], "energy_above_that_mixture_meV_per_atom": 13}, "notes_on_the_results": {"notes": ["Through its 12 O, Na shares faces with 2 Na and 8 Ta, and corners with 4 Na. Through its 6 O, Ta shares faces with 4 Na, and corners with 6 Ta (Ta–O–Ta 179 to 180°). That count leaves out K.", "No moments survive from a start with parallel spins.", "The band gap is indirect, from Z to Γ. The least direct gap lies at Γ."]}, "run_times": {"relaxation_and_ground_state": ["The learned potential PET-MAD, first guess at the structure, which DFT may not use (10 atoms): 12 s on 4 vCPUs (AMD EPYC).", "r²SCAN single point, 3 runs (10 atoms): from 4 s (48 k-points) to 6 s (300 k-points) on 4 vCPUs (AMD EPYC), summing to 16 s.", "r²SCAN relaxation (10 atoms, 72 k-points, 4 steps): 5 s on 4 vCPUs (AMD EPYC).", "r²SCAN single point with band energies, 2 runs (10 atoms, 72 k-points): 4 s (bands at 12 k-points) and 6 s (bands at 58 k-points) on 4 vCPUs (AMD EPYC).", "r²SCAN+SOC single point with band energies (10 atoms, 48 k-points, bands at 10 k-points): 7 s on 4 vCPUs (AMD EPYC).", "r²SCAN+SOC single point with band energies (10 atoms, 48 k-points, with a search for the band edges over many further k-points): 3 s on 16 vCPUs (AMD EPYC).", "Together these used 4.1 vCPU-minutes."]}}